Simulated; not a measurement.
{"formula": "LaMgPtGe2", "space_group": "I-4m2", "property": "surface energy and work function", "of": {"face": "(1 0 3)", "terminations": ["Mg, with Ge at 0.25 Å beneath it as cut", "Pt, with Ge at 0.25 Å beneath it as cut"]}, "method": {"name": "r²SCAN on a slab", "program": "dft", "known_error": "In our r²SCAN tests, work functions were 0.2 eV too low on average and up to 0.7 (37 faces of 16 crystals), and five elements' mean surface energies within 21% of measurement; compounds' are untested."}, "notes": ["The surface stress is rough: in our test on one face of a metal, it went from 0.8 to 1.9 N/m with the mesh and the thickness.", "The cut breaks 11.1 La–Ge (3.26 Å), 8.3 La–Mg (3.49 Å), 8.3 La–Pt (3.49 Å), 5.6 Mg–Pt (3.01 Å), 2.8 Ge–Ge (2.50 Å), 2.8 Mg–Ge (2.61 Å) and 2.8 Pt–Ge (2.61 Å) bonds per nm², for the two new faces together.", "The slab's two sides differ, so its energy and stress are their means, and any pair of numbers is in the order of the terminations.", "The slab is bare and stoichiometric. A learned potential (PET-OMat) chose its cut and starting positions, from which r²SCAN relaxed it, with its middle held. A reconstruction may have been missed, and no other thickness was tried.", "The values leave out spin–orbit coupling."], "values": {"mean_surface_energy_J_per_m2": 1.0, "work_function_eV": [3.48, 3.99], "mean_tensile_surface_stress_averaged_over_directions_N_per_m": 0.5, "outer_atoms_move_out_from_slab_middle_A": [{"Mg": -0.2}, {"Pt": -0.57}]}, "structure": {"cell": {"a": 4.254, "c": 11.072}, "sites": [["La", "2a", 0, 0, 0], ["Mg", "2c", 0, 0.5, 0.25], ["Pt", "2d", 0, 0.5, 0.75], ["Ge", "4e", 0, 0, 0.387]], "relaxed_in": "r²SCAN", "starting_structure": "a guess, made by putting other elements into another crystal's structure, and relaxing or resizing it with learned potentials", "slab": {"atoms": 30, "thickness_A": 16.7, "surface_cell": {"a": 4.25, "b": 8.71, "gamma": 104.1}}}, "ground_state": {"method": "r²SCAN", "program": "dft", "energy_above_hull_meV_per_atom": 0, "magnetic_order": "none"}, "notes_on_the_results": {"notes": ["Another cut of this face gives 1.07 J/m², as the mean of its two sides."]}, "run_times": {"this_property": ["The learned potential PET-OMat, first guess at the structure, which DFT may not use (5 atoms): 10 s on 4 vCPUs (AMD EPYC).", "The learned potential PET-OMat, screening and relaxations of candidate slabs, 3 runs (at most 112 atoms): from 20 s (1 face) to 2.1 min (12 faces) on 16 vCPUs, summing to 3.1 min.", "r²SCAN relaxation in a fixed cell, 6 runs (cell with vacuum): from 57 s (30 atoms, 36 k-points, 5 steps) to 4.7 min (60 atoms, 25 k-points, 6 steps) on 16 vCPUs (Intel Xeon), summing to 14 min.", "r²SCAN single point, 9 runs: from 25 s (10 atoms, 1,071 k-points) to 6.3 min (60 atoms, 49 k-points, cell with vacuum) on 16 vCPUs, summing to 19 min.", "r²SCAN single point, 2 runs (5 atoms): 3.3 min (2,873 k-points) and 4.7 min (2,184 k-points) on 4 vCPUs (Intel Xeon).", "Together these used 10 vCPU-hours.", "These runs were for 6 cuts of its faces together."]}}